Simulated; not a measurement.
{"formula": "CaIrZnSn", "space_group": "C2/m", "property": "Mössbauer parameters", "of": {"nucleus": "119Sn"}, "method": {"name": "r²SCAN", "program": "dft", "known_error": "In our tests its isomer shifts missed 27 measured ones by 0.12 mm/s on average, and its splittings were typically a quarter off, and too large for tin(II)."}, "notes": ["The parameters are for atoms at rest. Velocities are for the γ ray of 23.87 keV. The splitting has the sign of eQVzz, for the excited level's tabulated quadrupole moment Q of −132 mb (Stone, IAEA, INDC(NDS)-0833, 2021).", "The isomer shift is against CaSnO₃ or SnO₂, from the density at the nucleus by a straight line that is fitted to the measured shifts of 27 sites. How well it ranks similar crystals hasn't been tested.", "Spin–orbit coupling is left out, which can move the gradients at and beside Ir and Sn. In our tests it moved some heavy elements' by next to nothing, and Bi's in Bi₂Se₃ by over half."], "values": {"sites": {"Sn": {"isomer_shift_mm_per_s": 1.76, "quadrupole_splitting_mm_per_s": -1.23, "Vzz_1e21_V_per_m2": 14.7, "asymmetry": 0.25, "Vzz_axis": "along a"}}}, "structure": {"cell": {"a": 10.744, "b": 4.313, "c": 7.295, "beta": 90.58}, "sites": [["Ca", "4i", 0.0668, 0, 0.2646], ["Ir", "4i", 0.2129, 0, 0.751], ["Zn", "4i", 0.3216, 0, 0.446], ["Sn", "4i", 0.3578, 0, 0.0586]], "relaxed_in": "r²SCAN", "starting_structure": "a calculated one from the Open Quantum Materials Database"}, "ground_state": {"method": "r²SCAN", "program": "dft", "energy_above_hull_meV_per_atom": 46, "magnetic_order": "none"}, "notes_on_the_results": {"notes": ["By Löwdin's projections, Sn's valence shell holds 1.44 s and 2.92 p electrons, of which the p orbital along the axis of Vzz holds 0.86 electrons, and the two across it 1.03 each on average. These counts move charge from anions to cations, so they compare only between sites with like neighbours, and to about 0.03 electron. In our tests an imbalance of under 0.2 electron followed the gradient poorly. In a few test crystals an s electron was worth about +3.6 mm/s of shift, and a p electron −0.4."]}, "run_times": {"this_property": ["r²SCAN single point with electric field gradients, 2 runs (8 atoms): 12 s (1,080 k-points) and 23 s (2,304 k-points) on 16 vCPUs (AMD EPYC).", "r²SCAN single point (8 atoms, 540 k-points): 9 s on 16 vCPUs (AMD EPYC).", "Together these used 12 vCPU-minutes."]}}